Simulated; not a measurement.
{"formula": "CaGaNpCl6", "space_group": "P-31c", "property": "Bader charges", "method": {"name": "r²SCAN+U (U = 1 eV on Np), with Bader's analysis of the density", "program": "our DFT code", "known_error": "In our tests on over 100 crystals, our DFT code's and VASP's mean charges of an element differed by 0.01 e in the median, and by about 0.3 e at most, in perchlorates, where our DFT code's match a calculation with all the electrons."}, "notes": ["A Bader charge is not an oxidation state: in a salt it's usually smaller, and in an alloy it also counts how the atoms share the space.", "Our own script averages the atoms' charges, and gives any maximum of the density on a bond between two like atoms of a non-metal or metalloid to those atoms.", "The values leave out spin–orbit coupling.", "The remaining notes are on the crystal's structure and ground state.", "The ground state's moments on neptunium are the spins alone, without the orbital moments that spin–orbit coupling brings. The real moments on neptunium, and their order, may be quite different, or they may vanish.", "With spin–orbit coupling a gap in r²SCAN+U is usually too narrow, so it needn't be nearer the real one than the gap without.", "r²SCAN+U can choose the wrong magnetic order, or give one to a crystal that really has none."], "caution": "The crystal's structure or ground state is in some doubt; see the notes after the results.", "values": {"mean_charges_e": {"Ca": 1.6, "Ga": 0.8, "Np": 2.12, "Cl": -0.75}, "mean_basin_volumes_Å3": {"Ca": 13.2, "Ga": 25.6, "Np": 21.5, "Cl": 35.7}}, "structure": {"cell": {"a": 7.202, "c": 12.483}, "sites": [["Ca", "2c", "1/3", "2/3", 0.25], ["Ga", "2b", 0, 0, 0], ["Np", "2d", "2/3", "1/3", 0.25], ["Cl", "12i", -0.0028, 0.3556, 0.6315]], "relaxed_in": "r²SCAN+U (U = 1 eV on Np)", "starting_structure": "a calculated one from the Alexandria database"}, "ground_state": {"method": "r²SCAN+U", "program": "our DFT code", "energy_above_hull_meV_per_atom": 96, "magnetic_order": "ferromagnetic", "kind_of_order_is_decided_in_this_method": false}, "notes_on_the_results": {"notes": ["The basins leave out 2% of the cell, where the density is under 0.001 electrons per bohr³.", "The remaining notes are on the crystal's structure and ground state.", "The magnetic order is undecided, since the lowest states are too close to rank with confidence. The spins lie 7.2 Å or more apart and hardly couple, so they would be paramagnetic at all but the lowest temperatures."]}, "run_times": {"this_property": ["Our DFT code, r²SCAN+U single point with Bader charges (18 atoms, 75 k-points, spin-polarised): 35 s on 16 vCPUs (Intel Xeon)."]}}